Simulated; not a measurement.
{"molecule": "Mo(CO)3(NH3)", "what": "The cross section and rate for the ionisation of amminetricarbonylmolybdenum by electrons, with its polarisability, in the gas", "formula": "C3H3MoNO3", "ligands": {"CO": "carbonyl", "NH3": "ammine"}, "about": "Each species is calculated as one molecule in vacuum, in its lowest form found. Molecules are chosen to fill series, and some have never been made.", "series": ["The ions of M(CO)3(NH3), in the gas", "The ions of Mo(CO)3L (L neutral), in the gas", "The ions of Mo(CO)ₙ(NH3), in the gas"], "method": {"structure": "The lowest form found of the neutral, a singlet, from starts that the learned potential OrbMol-v2 proposed. It was relaxed in ωB97X-D3(BJ), in PySCF.", "cross_section": "The binary-encounter-Bethe (BEB) model of Kim and Rudd (Phys. Rev. A 50, 3954), a formula with no fitted constant, on the binding and kinetic energies of Hartree–Fock orbitals from PySCF 2.15.1. Those are in def2-TZVP. The level with the largest share (100%) of the orbital that ωB97X-D3(BJ)'s ion lacks is moved to ωB97M-V's vertical ionisation energy, as is any that lies above that, and the others keep Hartree–Fock's energies, which are often too deep. The rates depend strongly on those levels, so they're rougher than the peak. It's the total over all the ions that a collision gives, but leaves out excitation followed by autoionisation. Orbitals of like energies are listed together. Atoms beyond Ne have that basis uncontracted, and SBKJC core potentials, after Huo and Kim (Chem. Phys. Lett. 319, 576). Ionisation from those cores is left out.", "on_G₀W₀'s_levels": "The same sum, on ωB97X-D3(BJ)'s orbitals in that basis, with their binding energies from PySCF's G₀W₀ (density-fitted, by analytic continuation), and with no level moved. Each estimates a band of the photoelectron spectrum, without spin–orbit coupling, though beyond about 20 eV a real band often breaks up into satellites. Levels that DFT puts deeper than 40 eV only keep DFT's energies, and are marked so. A level's make-up is Löwdin's, in the free atoms' orbitals.", "dipole_and_polarisability": "ωB97M-V without its VV10 term, in PySCF, with all electrons in x2c-TZVPPall and diffuse functions. The polarisability is the electronic part alone, from the dipole in small static fields."}, "checks_against_measurements": ["On 1 measured peak cross section of a transition metal's compound, BEB on Hartree–Fock's levels is off by 0.30 Å² (2.0%), but that is too few to judge. BEB on G₀W₀'s levels is off by 9.7%.", "The rates, and the cross sections away from the peak, aren't checked.", "On 23 measured first photoelectron bands of transition metals' compounds (mostly closed shells), G₀W₀ is off by a mean of 0.25 eV (2.6%) and at most 0.7 eV, which passes the limit of 5% that was set beforehand. Their deeper levels aren't checked.", "On 16 measured polarisabilities (of hydrides, halides, three metallocenes and OsO4), ωB97M-V is off by a mean of 0.31 Å³ (3.6%), which passes the limit of 6% that was set beforehand, as do its trends. It had no case like this one, so this counts as unchecked."], "vertical_ionisation_energy_eV": {"ωB97M-V": 7.29, "PBE0-D3(BJ)": 7.5, "r²SCAN-D4": 7.54, "B2GP-PLYP-D3(BJ)": 7.67, "CCSD(T)": 7.54}, "Hartree–Fock_orbitals_[binding_eV,kinetic_eV,electrons]": [[7.9, 46.0, 4, "moved to the ionisation energy"], [8.1, 46.3, 2], [14.7, 48.7, 2], [15.3, 53.1, 4], [15.5, 54.4, 2], [16.0, 50.3, 6], [16.3, 49.0, 4], [17.0, 48.4, 2], [19.7, 36.2, 4], [20.3, 68.6, 4], [20.8, 62.5, 2], [33.7, 49.3, 2], [39.1, 76.6, 6], [49.3, 48.9, 6], [80.3, 32.5, 2], [308.2, 436.2, 6], [425.5, 601.8, 2], [560.2, 794.4, 6]], "BEB_cross_section_Å²": {"8 eV": 0.305, "10 eV": 1.52, "12 eV": 2.63, "15 eV": 3.97, "20 eV": 6.89, "30 eV": 11.9, "50 eV": 16.2, "70 eV": 17.5, "100 eV": 17.4, "200 eV": 14.3, "500 eV": 8.71, "1000 eV": 5.36}, "its_peak": {"eV": 82, "Å²": 17.6}, "BEB_rate_coefficient_for_Maxwellian_electrons_m³_per_s": {"kT = 2 eV": {"value": 1.5e-15, "with_the_methods'_highest_and_lowest_ionisation_energies": [1.2e-15, 1.5e-15]}, "kT = 3 eV": {"value": 7.3e-15, "with_the_methods'_highest_and_lowest_ionisation_energies": [6.3e-15, 7.3e-15]}, "kT = 5 eV": {"value": 3.2e-14, "with_the_methods'_highest_and_lowest_ionisation_energies": [2.9e-14, 3.2e-14]}, "kT = 10 eV": {"value": 1.3e-13, "with_the_methods'_highest_and_lowest_ionisation_energies": [1.3e-13, 1.3e-13]}}, "on_G₀W₀'s_levels": {"G₀W₀_levels_[binding_eV,kinetic_eV,electrons,make-up]": [[7.3, 48.9, 4, "66% Mo 4d, 22% O 2p"], [7.6, 49.0, 2, "63% Mo 4d, 24% O 2p"], [13.0, 51.3, 2, "38% N 2p"], [13.4, 56.1, 2, "47% O 2p"], [13.7, 54.0, 4, "55% O 2p, 22% C 2p"], [14.0, 52.8, 4, "53% O 2p, 29% C 2p"], [14.4, 48.8, 6, "50% O 2p, 30% C 2p"], [14.8, 49.6, 2, "43% O 2p, 27% C 2p"], [17.2, 68.4, 4, "50% O 2p, 20% C 2s"], [17.7, 58.4, 2, "32% O 2p, 24% C 2s"], [18.7, 38.2, 4, "62% N 2p, 29% H 1s"], [29.8, 50.2, 2, "60% N 2s, 35% H 1s"], [32.8, 77.7, 6, "58% O 2s"], [43.9, 49.2, 6, "96% Mo 4p", "DFT's"], [70.8, 32.8, 2, "94% Mo 4s", "DFT's"], [281.6, 435.4, 6, "99% C 1s", "DFT's"], [394.2, 601.4, 2, "100% N 1s", "DFT's"], [523.5, 793.7, 6, "100% O 1s", "DFT's"]], "BEB_cross_section_Å²": {"8 eV": 0.371, "10 eV": 1.62, "12 eV": 2.72, "15 eV": 4.51, "20 eV": 8.45, "30 eV": 14.1, "50 eV": 18.9, "70 eV": 20.1, "100 eV": 19.9, "200 eV": 16.3, "500 eV": 9.8, "1000 eV": 6.01}, "its_peak": {"eV": 78, "Å²": 20.2}, "BEB_rate_coefficient_for_Maxwellian_electrons_m³_per_s": {"kT = 2 eV": 1.6e-15, "kT = 3 eV": 8.1e-15, "kT = 5 eV": 3.7e-14, "kT = 10 eV": 1.5e-13}, "agreement": "Its first level, at 7.26 eV, is 1% below ωB97M-V's vertical ionisation energy without its spin–orbit shift. Its peak is 15% above that on Hartree–Fock's levels, and its rate at kT = 3 eV is 12% above theirs."}, "in_ωB97M-V": {"dipole_moment_D": 9.58, "mean_polarisability_Å³": 14.9}, "atoms_in_ωB97X-D3(BJ)_Å": "Mo 0.000 0.000 0.000; C -1.576 0.912 -0.675; O -2.508 1.474 -1.057; C -0.587 0.590 1.708; O -0.937 0.978 2.741; C 0.843 1.697 -0.140; O 1.340 2.742 -0.203; N 1.755 -1.444 0.521; H 2.231 -0.885 1.223; H 1.505 -2.324 0.962; H 2.433 -1.648 -0.208", "run_times": ["ωB97X-D3(BJ) relaxations of a neutral species, with its vibrations, and its single points in four functionals and with spin–orbit coupling, and its ions at that structure, its Hartree–Fock orbitals and its dipole in small fields, in PySCF (11 atoms): 1,526 s on 8 vCPUs (Intel Xeon).", "ωB97X-D3(BJ) single points of a neutral and its cation, with the neutral's Hartree–Fock orbitals and G0W0 levels, in PySCF (11 atoms): 133 s on 8 vCPUs (AMD EPYC)."]}